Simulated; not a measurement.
{"formula": "CH14CoN11O7", "space_group": "I4_1md", "property": "orbital make-up of the electronic states", "method": {"name": "r²SCAN+rVV10, with Löwdin's projections of the states", "program": "our DFT code", "known_error": "In our tests on 61 crystals, our DFT code and VASP agreed within 0.05 eV on a centre and 1 point on a share nine times in ten, but another choice of orbitals often changes a share by 10 to 60% of itself, and typically moves a centre by 0.1 eV, or by 0.3 for an early metal's d and 0.7 for a metal's p."}, "notes": ["Our DFT code projects the states on free atoms' orbitals, made orthogonal by Löwdin's method, and our own script averages over energy, so counts and shares are approximate.", "A shell's centre is the mean energy of the middle 80% of its filled states, over all its element's atoms, and its marks are the means around their 10% and 90% points. Its count includes its share of the bonds, so a formally empty shell has one too.", "Energies are from the valence-band top, and states are counted down to −12 eV. A shell may have gaps between its marks, so its centre is a mean and needn't be a level. Weight in a distant band can pull a mark far out, and the centre too.", "The shares of the highest filled and the lowest empty state are means over any states that are degenerate with them. Those within 0.3 eV can differ, since a flatter band nearby can outweigh that state.", "The rest of the states lies in shells that aren't named, such as most elements' outer s, or in no orbital, as between the atoms. Most metals' empty p shells aren't projected on, so their neighbours' counts and shares take in part of that weight.", "The remaining notes are on the crystal's structure and ground state.", "In a crystal of molecules, the gap in r²SCAN+rVV10 was typically 35 to 45% narrower than by G₀W₀ in our tests."], "caution": "Some of these results are doubtful; see the notes after them.", "structure": {"cell": {"a": 7.778, "c": 18.923}, "sites": [["Co", "4a", 0, 0, -0.0004], ["C", "4a", 0, 0, 0.4471], ["O", "4a", 0, 0, 0.7049], ["O", "8b", 0, 0.3601, 0.8029], ["O", "8b", 0, 0.362, 0.116], ["O", "8b", 0, 0.3624, 0.3841], ["N", "4a", 0, 0, 0.1014], ["N", "4a", 0, 0, 0.5228], ["N", "4a", 0, 0, 0.8982], ["N", "8b", 0, 0.357, 0.6585], ["N", "8b", 0, 0.4143, 0.5928], ["N", "16c", 0.1732, 0.3196, 0.249], ["H", "8b", 0, 0.1004, 0.6742], ["H", "16c", 0.1332, 0.2954, 0.0019], ["H", "16c", 0.157, 0.2375, 0.2905], ["H", "16c", 0.1634, 0.2481, 0.2039]], "relaxed_in": "r²SCAN+rVV10", "starting_structure": "a measured one from the Crystallography Open Database"}, "values": {"filled_shells": {"Co 3d": {"electrons_per_atom": 7.4, "centre_eV": -0.84, "lower_mark_eV": -4.5, "upper_mark_eV": -0.2}, "C 2p": {"electrons_per_atom": 2.1, "centre_eV": -5.66, "lower_mark_eV": -10.9, "upper_mark_eV": -1.6}, "O 2p": {"electrons_per_atom": 4.5, "centre_eV": -3.5, "lower_mark_eV": -8.2, "upper_mark_eV": -0.7}, "N 2p": {"electrons_per_atom": 3.4, "centre_eV": -5.31, "lower_mark_eV": -8.8, "upper_mark_eV": -1.7}, "H 1s": {"electrons_per_atom": 0.4, "centre_eV": -6.67, "lower_mark_eV": -7.9, "upper_mark_eV": -4.5}}, "shares_within_0.3_eV_of_the_valence_band_top_percent": {"Co 3d": 56, "O 2p": 31, "N 2p": 6, "H 1s": 2, "the rest": 4}, "shares_within_0.3_eV_of_the_conduction_band_bottom_percent": {"N 2p": 49, "O 2p": 46, "C 2p": 1, "Co 3d": 1, "H 1s": 1, "the rest": 2}, "shares_of_the_highest_filled_state_percent": {"O 2p": 61, "Co 3d": 16, "N 2p": 13, "the rest": 11}, "shares_of_the_lowest_empty_state_percent": {"N 2p": 49, "O 2p": 46, "Co 3d": 1, "C 2p": 1, "H 1s": 1, "the rest": 3}}, "ground_state": {"method": "r²SCAN+rVV10", "program": "our DFT code", "energy_above_hull_meV_per_atom": 305, "magnetic_order": "none"}, "notes_on_the_results": {"notes": ["What a shell has below the lowest energy that is counted, as in the 2s bands of N, O and F, is left out, so its count can be short. That limit may run through a band here, so the marks and centres of C 2p may depend on it."]}, "run_times": {"this_property": ["Our DFT code, r²SCAN+rVV10 single point with density of states (68 atoms, 4×4×4 k-mesh, 8×8×8 k-mesh for the density of states): 2.5 min on 16 vCPUs (Intel Xeon)."]}}